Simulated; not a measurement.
{"formula": "BiNiO3", "space_group": "P2_1/m", "property": "surface energy and band edges", "of": {"face": "(0 0 1)", "terminations": ["2 O, with Bi at 0.65 Å beneath it as cut", "2 O, with O at 0.75 Å beneath it as cut"]}, "method": {"name": "r²SCAN+U (U = 2.4 eV on Ni) on a slab", "program": "dft"}, "notes": ["The cut breaks 14.6 Bi–O (2.17 to 2.63 Å) and 9.7 Ni–O (2.04 to 2.09 Å) bonds per nm², for the two new faces together.", "The slab's two sides differ, so its energy and stress are their means, and any pair of numbers is in the order of the terminations.", "With a U, the d or f electrons at a face may have several states, and no other was sought.", "The slab is bare and stoichiometric. A learned potential (PET-OMat) chose its cut.", "The values leave out spin–orbit coupling.", "The remaining notes are on the crystal's structure and ground state.", "In our tests on oxides of divalent Mn or Ni, the gap in r²SCAN with a U was mostly too narrow, by up to 1.8 eV.", "r²SCAN+U can choose the wrong magnetic order, or give one to a crystal that really has none."], "caution": "Some of these results are doubtful; see the notes after them.", "structure": {"cell": {"a": 5.318, "b": 7.748, "c": 5.621, "beta": 90.49}, "sites": [["Bi", "2e", 0.0173, 0.25, 0.449], ["Bi", "2e", 0.4704, 0.25, 0.9333], ["Ni", "2a", 0, 0, 0], ["Ni", "2d", 0.5, 0, 0.5], ["O", "2e", 0.6121, 0.25, 0.5728], ["O", "2e", 0.8515, 0.25, 0.0304], ["O", "4f", 0.199, 0.0685, 0.7061], ["O", "4f", 0.3207, 0.0668, 0.1816]], "relaxed_in": "r²SCAN+U (U = 2.4 eV on Ni)", "starting_structure": "a calculated one from the Materials Project", "slab": {"atoms": 60, "thickness_A": 16.9, "surface_cell": {"a": 5.32, "b": 7.75, "gamma": 90.0}}}, "values": {"mean_surface_energy_J_per_m2": null, "ionisation_energy_eV": null, "electron_affinity_eV": null}, "ground_state": {"method": "r²SCAN+U", "program": "dft", "energy_above_hull_meV_per_atom": 33, "magnetic_order": "antiferromagnetic"}, "notes_on_the_results": {"notes": ["As cut, the slab has an electric field inside, from a polar cut or from charge that passes between its sides, and it wasn't relaxed. Another termination of this face needn't have one. Such a field tilts a slab's levels, and makes its energy depend on its thickness. So its figures are unreliable, and none is given as a value."], "on_the_method": {"known_error": "None applies, since it gives no value."}}, "run_times": {"this_property": ["The learned potential PET-OMat, first guess at the structure, which DFT may not use (20 atoms): 11 s on 4 vCPUs (AMD EPYC).", "The learned potential PET-OMat, screening and relaxations of candidate slabs, 6 runs: from 96 s (at most 96 atoms, 1 face) to 5.5 min (at most 96 atoms, 13 faces) on 16 vCPUs (AMD EPYC), summing to 20 min.", "r²SCAN+U single point, 27 runs (spin-polarised): from 14 s (20 atoms, 120 k-points) to 28 min (100 atoms, 60 k-points, cell with vacuum) on 16 vCPUs, summing to 2.2 h.", "r²SCAN+U relaxation in a fixed cell, 7 runs (spin-polarised, cell with vacuum): from 66 s (40 atoms, 20 k-points, 7 steps) to 12 min (60 atoms, 49 k-points, 7 steps) on 16 vCPUs, summing to 39 min.", "r²SCAN+U single point with band energies, 5 runs (spin-polarised): from 10 s (20 atoms, 45 k-points, bands at 1 k-point) to 12 min (60 atoms, 110 k-points, bands at 38 k-points, cell with vacuum) on 16 vCPUs, summing to 28 min.", "HSE06 single point with band energies (20 atoms, 45 k-points, bands at 7 k-points, spin-polarised): 69 s on 16 vCPUs (AMD EPYC).", "HSE06 single point, 3 runs (spin-polarised, cell with vacuum): from 8.9 min (60 atoms, 6 k-points) to 15 min (80 atoms, 6 k-points) on 16 vCPUs, summing to 34 min.", "Together these used 67 vCPU-hours.", "These runs were for 6 cuts of its faces together."]}}